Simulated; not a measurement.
{"formula": "BaZnV2O7", "space_group": "P2_1/c", "property": "Seebeck coefficient against doping and temperature", "of": {"carriers": "electrons"}, "method": {"name": "Boltzmann equation at a constant relaxation time, on HSE06's bands with spin–orbit coupling, as our own script fitted them to its levels and r²SCAN's", "program": "The DFT code and BoltzTraP2 26.3.1", "known_error": "In our only tests with gaps over 1 eV in r²SCAN, on three oxides and TiCoSb, whose gaps reach 2.2 eV, it fell short of all 14 measured coefficients, typically by a third."}, "notes": ["BoltzTraP2 interpolated the bands from 34 k-points that symmetry leaves distinct, and misses further points near the edges by about 3 meV.", "Each mass is that of one parabolic band with as many electrons and the same conductivity or Seebeck coefficient.", "While one sign of carrier conducts, the coefficient depends on how the relaxation time changes with energy, and not on its length. The second set of values has scattering in proportion to the density of states, which in doped crystals missed measurements by more, nearly always falling short, and sometimes had the wrong sign.", "Doping only moves the Fermi level in the static crystal's bands, which is crude at 10²¹ per cm³. Phonon drag and polarons are left out, and whether the crystal can be so doped or so heated isn't calculated.", "The remaining notes are on the crystal's structure and ground state.", "In our tests on thirteen oxides of pentavalent V, the gap in r²SCAN was from 13% narrower than the measured one to 30% wider, and more often wider."], "caution": "Some of these results are doubtful; see the notes after them.", "structure": {"cell": {"a": 5.561, "b": 15.182, "c": 8.762, "beta": 122.33}, "sites": [["Ba", "4e", 0.069, 0.2161, 0.353], ["Zn", "4e", 0.0728, 0.5494, 0.867], ["V", "4e", 0.4161, 0.0631, 0.2134], ["V", "4e", 0.4165, 0.6323, 0.6668], ["O", "4e", 0.2185, 0.1421, 0.7099], ["O", "4e", 0.2222, 0.5534, 0.1311], ["O", "4e", 0.2397, 0.053, 0.3216], ["O", "4e", 0.2694, 0.7156, 0.5234], ["O", "4e", 0.2976, 0.6369, 0.808], ["O", "4e", 0.312, 0.5268, 0.5581], ["O", "4e", 0.3495, 0.1616, 0.1201]], "relaxed_in": "r²SCAN", "starting_structure": "a calculated one from the Materials Project"}, "values": {"net_doping_per_cm3": [1e+18, 1e+19, 1e+20, 1e+21], "seebeck_coefficient_microvolt_per_K": {"300 K": [-744, -546, -348, -152], "600 K": [-789, -591, -392, -191], "900 K": [-812, -614, -415, -214]}, "seebeck_coefficient_with_scattering_by_density_of_states_microvolt_per_K": {"300 K": [-718, -519, -322, -125], "600 K": [-768, -569, -371, -170], "900 K": [-797, -599, -400, -200]}, "seebeck_coefficient_by_axis_microvolt_per_K": {"best conducting": {"300 K": [-745, -547, -348, -151], "600 K": [-787, -589, -390, -189], "900 K": [-810, -611, -412, -211]}, "second": {"300 K": [-732, -533, -336, -155], "600 K": [-801, -603, -405, -208], "900 K": [-832, -634, -435, -237]}, "third": {"300 K": [-749, -551, -355, -175], "600 K": [-806, -608, -410, -210], "900 K": [-828, -629, -431, -230]}}, "conductivity_over_relaxation_time_1e18_per_ohm_m_s": {"300 K": [0.0052, 0.052, 0.52, 4.9], "600 K": [0.0038, 0.038, 0.37, 3.4], "900 K": [0.0027, 0.027, 0.27, 2.5]}, "conductivity_over_relaxation_time_by_axis_1e18_per_ohm_m_s": {"best conducting": {"300 K": [0.014, 0.14, 1.4, 13], "600 K": [0.01, 0.1, 0.99, 9.1], "900 K": [0.0071, 0.071, 0.7, 6.5]}, "second": {"300 K": [0.0011, 0.011, 0.11, 0.95], "600 K": [0.00081, 0.0081, 0.081, 0.75], "900 K": [0.00063, 0.0063, 0.062, 0.59]}, "third": {"300 K": [0.00059, 0.0059, 0.058, 0.56], "600 K": [0.00048, 0.0048, 0.048, 0.46], "900 K": [0.00037, 0.0037, 0.037, 0.35]}}, "fermi_level_above_the_conduction_band_bottom_eV": {"300 K": [-0.17, -0.11, -0.05, 0.02], "600 K": [-0.39, -0.27, -0.15, -0.02], "900 K": [-0.62, -0.44, -0.27, -0.08]}, "conductivity_mass_in_electron_masses": {"300 K": [5.4, 5.4, 5.4, 5.8], "600 K": [7.5, 7.5, 7.6, 8.2], "900 K": [10, 10, 11, 11]}, "seebeck_mass_in_electron_masses": {"300 K": [7.0, 7.0, 6.9, 6.2], "600 K": [4.9, 4.9, 4.9, 4.4], "900 K": [3.9, 3.9, 3.9, 3.6]}, "highest_power_factor_over_relaxation_time_1e10_W_per_m_K2_s": {"300 K": 12, "600 K": 13, "900 K": 11}, "doping_at_that_power_factor_per_cm3": {"300 K": 7e+20, "600 K": 1e+21, "900 K": 1e+21}, "seebeck_coefficient_at_that_power_factor_microvolt_per_K": {"300 K": -178, "600 K": -194, "900 K": -214}, "gap_of_these_bands_eV": 4.74}, "ground_state": {"method": "r²SCAN", "program": "dft", "energy_above_hull_meV_per_atom": 0, "magnetic_order": "none"}, "notes_on_the_results": {"notes": ["The electrons are so heavy that they may hop rather than move in bands, which the calculation assumes.", "The bands are r²SCAN's, corrected by a fit to HSE06's own levels at 34 k-points. Near the edges the fit misses a point that is left out of it by about 6 meV, on average.", "The bands have a gap of 4.74 eV, against a gap of 3.52 eV in r²SCAN with spin–orbit coupling.", "Within 0.3 eV of their bottom, the conduction bands have minima at the zone-boundary point k = (0, 0.5, 0) (one valley, shared by 2 bands), at Γ (one valley, 0.05 eV higher), at the zone-boundary point k = (0, 0.5, 0.5) (one valley, 0.06 eV higher), at the zone-boundary point k = (0.5, 0, 0) (one valley, 0.09 eV higher) and further off at other points. Here k is in the reciprocal axes of the conventional cell. Near the valence band's top the fit misses one of HSE06's own levels by 28 meV. Valleys with a barrier of under 15 meV between them count as one.", "The values without an axis are for grains of all orientations side by side. In so low a symmetry the axes are the conductivity's principal ones, which are found anew at each doping and temperature. It can conduct under 5% as well along the third as it does at best, so the coefficient there is of little use.", "The highest power factor is sought among the dopings of 10¹⁷ to 10²¹ per cm³ that give the coefficient the carriers' own sign, and leave the Fermi level within 0.5 eV of the gap. At 900 K it is still rising at one of those limits.", "The remaining notes are on the crystal's structure and ground state.", "Learned potentials relaxed some other structures of this formula and put them higher, and DFT didn't calculate them, so one may still be lower."]}, "run_times": {"this_property": ["r²SCAN+SOC single point with band energies, 3 runs (44 atoms, 18 k-points): from 42 s (bands at 4 k-points) to 1.7 min (bands at 33 k-points) on 16 vCPUs (Intel Xeon), summing to 4.0 min.", "Gaussian-process model of a hybrid's correction to the bands, 3 runs: 1 to 2 s each on 4 vCPUs (AMD EPYC), summing to 4 s.", "HSE06+SOC single point with band energies, 5 runs (44 atoms, 6 k-points, bands at 6 k-points, light settings): 4.6 to 6.9 min each on 32 vCPUs (Intel Xeon), summing to 30 min.", "BoltzTraP2, band interpolation and Boltzmann transport (44 atoms, 44 bands, 34 irreducible k-points): 7 s on 4 vCPUs (AMD EPYC).", "BoltzTraP2, band interpolation and search for valleys (44 atoms, 44 bands, 34 irreducible k-points): 2 s on 4 vCPUs (AMD EPYC).", "Together these used 17 vCPU-hours."]}}